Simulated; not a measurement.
{"title": "CH₃F breaking the last Si–N back bond of (*N)SiF₃, on β-Si₃N₄(0001) with 6.0 F and 6.0 NH per nm² (after 2 HF)", "sort": "cleavage of the last back bond", "process": "chemical etching, by neutral molecules or atoms in a vacuum, with no ions, light or solvent", "equation": "(*N)SiF₃ + CH₃F(g) → *N(CH₃) + SiF₄(g)", "notation": "A star marks an atom that is bound to the rest of the solid, a dot a dangling bond, and (g) one molecule or atom in the gas.", "surface": "β-Si₃N₄(0001) with 6.0 F and 6.0 NH per nm². The surface had already been through (*N)₂(*NH)SiF + HF(g) → (*N)₂SiF₂···*NH₂. Then came (*N)₂SiF₂ + HF(g) → (*N)SiF₃ + *NH. Each earlier step gave the lowest such product that a search found, whatever its barrier.", "molecules": ["CH₃F, fluoromethane"], "series": [{"series": "A molecule breaks one of a surface atom's bonds (the proton's relay: none; the surface: β-Si₃N₄(0001) with 6.0 F and 6.0 NH per nm²; the site: 1; the bond: to *N (a back bond); the atom's end groups: F₃; the atom's bonds to the solid: 1; the earlier steps: 2 × HF)", "what_changes": "the etchant", "here": "CH₃F"}, {"series": "A molecule breaks one of a surface atom's bonds (the etchant: CH₃F; the proton's relay: none; the atom's end groups: F₃; the atom's bonds to the solid: 1; the earlier steps: 2 × HF; the kind of bond: one to the solid)", "what_changes": "the surface and its site", "here": "β-Si₃N₄(0001) with 6.0 F and 6.0 NH per nm²; site 1; (*N)SiF₃; bond to *N (a back bond)"}, {"series": "A molecule breaks one of a surface atom's bonds (the etchant: CH₃F; the proton's relay: none; the surface: β-Si₃N₄(0001) with 6.0 F and 6.0 NH per nm²; the site: 1; the atom's end groups at first: F; the kind of bond: one to the solid; the earlier steps' gas: HF)", "what_changes": "the number of earlier steps on that atom", "here": "2, (*N)SiF₃, bond to *N (a back bond)"}], "method": {"slab": "The slab was cut from the bulk crystal, with five atomic planes. Its lowest layers are held at the bulk's places, and their cut bonds are capped with H. Its top was annealed with the learned potential PET-MAD-S 1.6, and r²SCAN+rVV10 then chose among several forms. For this record DFT relaxed all but the 60 held atoms of the slab's 145 (Si₄₅N₆₀H₂₉F₁₁), in a periodic cell of 13.16 by 13.16 Å at 120° (1.50 nm²) that is 27.5 Å high. The cell's sides and the held atoms' places were set beforehand, with our DFT code, another plane-wave PAW code.", "dft": "Plane-wave PAW DFT in VASP 6.6.1, with a cutoff of 500 eV, the Γ point alone, Gaussian smearing of 0.01 eV and a dipole correction. Each gas is one molecule in a box, at the same cutoff. The PAW datasets are VASP's C_GW_new, F_GW_new, H_GW, N_GW_new and Si, whose projectors are applied in real space on slabs. Structures were converged on r²SCAN+rVV10's own forces, to 0.03 eV/Å unless a doubt says otherwise, by our optimiser, in which a learned potential only chooses the next point. Each energy is then a single point from a fresh start, with its total moment held at a whole number. Where a closed shell on a slab had orbitals that polarise easily, or a narrow gap, a start with opposed moments was tried too, and a triplet if that won, if the gap was narrow or, in r²SCAN+rVV10, if one atom had filled and empty levels close together. A molecule with a small gap was tried at other total moments. Other methods began from r²SCAN+rVV10's moments, and on a slab kept an open shell's total. The lowest state is given, and that search can miss a lower one. The values in HSE06-D3(BJ), rev-vdW-DF2 and RPBE are such single points on r²SCAN+rVV10's structures, and not those methods' own minima or saddles. RPBE has no dispersion term, so can put a state that dispersion binds, as it does a large adsorbed molecule, far too high. Short launches in RPBE start each run, seed its spins, and print the charges of r²SCAN+rVV10's orbitals, which they then hold still. Their energies and forces, of which VASP can warn, aren't used. HSE06's exact exchange is on VASP's coarser grid (PRECFOCK = Fast), which by an estimate puts about 1% of such cases off by 0.02 to 0.05 eV, or over 10% of a small value.", "search": "Paths were searched with the potential PET-MAD (PET-MAD-S 1.6, learned from r²SCAN without spin), with D3(BJ) added. From 1 choice of reacting atoms it relaxed 97 poses with the bonds half made, tried to climb from 3 of them to saddles, and drove the bonds from 10 other starts, and found 10 paths, repeats included. 2 of the lowest paths were then tried in DFT. The record gives one that runs downhill from the gas if there is one, and otherwise the lowest, preferring those without side reactions. Each saddle has a negative curvature in DFT, and was followed down on both sides. A lower path, or another reaction altogether, may exist. Any barrier between the gas and the path's start wasn't searched for in DFT. Beside those counts, a second search from 23 new starts, with another learned potential, offered DFT one further path. The path that is given came from it. The lowest product was also sought by a second search, from new starts.", "clusters": "A value “on a cluster” is the slab's in HSE06-D3(BJ), plus the named method's less HSE06-D3(BJ)'s on CH9F4NSi3, which is cut from each structure around the reacting atoms, with H on its 6 cut bonds. A gas is its own cluster. Those runs are PySCF's, all-electron and scalar-relativistic (X2C), with density fitting and no counterpoise correction. The functionals are in x2c-TZVPPall with added diffuse functions, and the VV10 and rVV10 terms are evaluated on densities that were converged without them. CCSD(T) is on restricted Hartree–Fock orbitals in x2c-TZVPPall, with a frozen core, and without the empty natural orbitals that MP2 and HSE06 hardly fill. MP2 adds those orbitals and the step to x2c-QZVPPall with diffuse functions, without extrapolating. Whatever the cluster leaves out, such as most of a molecule's binding by dispersion, stays the hybrid's. As a test of the cut, the change from r²SCAN+rVV10 to HSE06-D3(BJ) in the barrier differs by 0.01 eV between cluster and slab, or 0% of that value. In six steps of deposition, ωB97M-V's values on a cluster lay a mean 0.07 eV (6%) from its values on the whole slab in our DFT code, mostly binding more, and 0.19 eV (25%) for one adsorption.", "zero_point_terms": "They are harmonic, from the vibrations of 12 atoms at and around the reacting bonds, with all the others held. DFT's are from central differences of 0.03 Å, which soften the turning of an X–H, so that a free H₂'s or HF's reads up to about 200i cm⁻¹. "}, "known_errors": ["Where 17 saddles from the same search were set against experiments, mostly for small molecules on silicon and metals, r²SCAN+rVV10's energy from the gas was off by 0.38 eV on average (70% of their mean size), and too low in 16. Against seven measured activation energies of eliminations from silanes, halodisilanes and germanes in the gas, r²SCAN+rVV10 with zero-point terms was off by 0.18 eV on average (8%), and missed our mark on the changes between like reactions (0.28 eV off, or about 100% of their mean size). On those molecules ωB97M-V (7%) and CCSD(T) (5%) met our marks. The highest step of one atom's removal didn't predict the measured activation energies of eight whole etches of Si and SiO₂, and missed our mark. Three of those, all by halogens or their atoms, had a stage for which no path to a stable product was found, and the other five were off by 0.8 eV on average (about 80%). These checks, and any counts of repeated searches, are from calculations in our DFT code, another code. The quickest 26 of 28 steps that were searched afresh in both codes had the same sort of outcome, though in one a search found only a part of the path. Their r²SCAN+rVV10 barriers and other energies differed by a mean 0.018 eV (under 2%), and by at most 0.05 eV but for two reaction energies (0.13 and 0.28 eV), whose searches probably found different products. The other 2 weren't compared.", "In a random 44 steps with a whole barrier, a harder search from another seed moved that by a mean 0.04 eV (3%), and lowered no highest saddle by over 0.05 eV, but in two it found only a barrier 0.3 or 0.5 eV (5 or 48%) higher. Of eight with a partial or stray path, it lowered one by 1.05 eV (75% of those barriers' mean). Of 11 with no barrier, it gave a saddle in one. ", "Energies are electronic ones, extrapolated to no smearing, with no zero-point, thermal or entropy terms and no spin–orbit coupling. They hold for this slab and coverage, and the slab's size wasn't varied for this case.", "A surface that earlier steps prepared may not be in its lowest form. "], "reacting_bonds": {"mechanism_searched": "The reacting Si atom gains F, and the N atom from which it parts gains CH₃.", "site_and_mechanism": "directly", "bonds_to_form": ["Si85–F150", "N94–C146"], "bonds_to_break": ["F150–C146", "Si85–N94"]}, "outcome": "One saddle was found on the path.", "values": [{"quantity": "barrier", "definition": "The energy of the saddle less that of the adsorbed complex. The path itself starts 0.14 eV above the latter, and no barrier between those two was calculated.", "eV": {"r²SCAN+rVV10": 3.11, "CCSD(T) on a cluster": 3.47, "HSE06-D3(BJ)": 3.44, "rev-vdW-DF2": 2.95, "RPBE": 3.26, "ωB97M-V on a cluster": 3.4}, "agreement": "The slab's 3 methods with dispersion span 0.49 eV, or 16% of r²SCAN+rVV10's value.", "zero_point_term_to_add_eV": {"r²SCAN+rVV10": -0.06}}, {"quantity": "saddle's energy from the gas", "definition": "The energy of the saddle less that of the reactants apart. It's negative where the saddle lies below the gas's level.", "eV": {"r²SCAN+rVV10": 2.67, "CCSD(T) on a cluster": 3.11, "HSE06-D3(BJ)": 3.09, "rev-vdW-DF2": 2.57, "RPBE": 3.31, "ωB97M-V on a cluster": 3.04}, "agreement": "The slab's 3 methods with dispersion agree on the sign, and span 0.52 eV, or 19% of r²SCAN+rVV10's value. RPBE, without dispersion, has the same sign as r²SCAN+rVV10.", "zero_point_term_to_add_eV": {"r²SCAN+rVV10": -0.02}}, {"quantity": "reverse barrier", "definition": "The energy of the saddle less that of the path's end.", "eV": {"r²SCAN+rVV10": 3.78, "CCSD(T) on a cluster": 4.25, "HSE06-D3(BJ)": 4.13, "rev-vdW-DF2": 3.63, "RPBE": 4.15, "ωB97M-V on a cluster": 4.07}, "agreement": "The slab's 3 methods with dispersion span 0.50 eV, or 13% of r²SCAN+rVV10's value.", "zero_point_term_to_add_eV": {"r²SCAN+rVV10": -0.09}}, {"quantity": "largest rise", "definition": "Each method's own largest rise from one state to a later one, between the reactants and the products, among the states that it calculated. In r²SCAN+rVV10 it's from the adsorbed complex to the saddle.", "eV": {"r²SCAN+rVV10": 3.11, "CCSD(T) on a cluster": 3.47, "HSE06-D3(BJ)": 3.44, "rev-vdW-DF2": 2.95, "RPBE": 3.31, "ωB97M-V on a cluster": 3.4}, "agreement": "The slab's 3 methods with dispersion span 0.49 eV, or 16% of r²SCAN+rVV10's value.", "zero_point_term_to_add_eV": {"r²SCAN+rVV10": -0.06}}, {"quantity": "adsorption energy", "definition": "The energy of the adsorbed complex less that of the reactants apart. It's negative where the gas binds, before it reacts. Only places near the reacting sites were searched.", "eV": {"r²SCAN+rVV10": -0.45, "CCSD(T) on a cluster": -0.35, "HSE06-D3(BJ)": -0.35, "rev-vdW-DF2": -0.38, "RPBE": 0.06, "ωB97M-V on a cluster": -0.36}, "agreement": "The slab's 3 methods with dispersion agree on the sign, and span 0.10 eV, or 22% of r²SCAN+rVV10's value. RPBE, without dispersion, has the opposite sign to r²SCAN+rVV10.", "zero_point_term_to_add_eV": {"r²SCAN+rVV10": 0.04}}, {"quantity": "reaction energy", "definition": "The energy of the products apart less that of the reactants apart. It's negative where the step releases energy. The surface after was relaxed from this path's end, and may not be in its lowest form.", "eV": {"r²SCAN+rVV10": -0.73, "CCSD(T) on a cluster": -0.81, "HSE06-D3(BJ)": -0.7, "rev-vdW-DF2": -0.79, "RPBE": -1.02, "ωB97M-V on a cluster": -0.71}, "agreement": "The slab's 3 methods with dispersion agree on the sign, and span 0.09 eV, or 12% of r²SCAN+rVV10's value. RPBE, without dispersion, has the same sign as r²SCAN+rVV10.", "zero_point_term_to_add_eV": {"r²SCAN+rVV10": 0.04}}, {"quantity": "reaction energy before anything leaves", "definition": "The energy of the path's end less that of the reactants apart.", "eV": {"r²SCAN+rVV10": -1.11, "CCSD(T) on a cluster": -1.13, "HSE06-D3(BJ)": -1.03, "rev-vdW-DF2": -1.06, "RPBE": -0.84, "ωB97M-V on a cluster": -1.03}, "agreement": "The slab's 3 methods with dispersion agree on the sign, and span 0.08 eV, or 7% of r²SCAN+rVV10's value. RPBE, without dispersion, has the same sign as r²SCAN+rVV10.", "zero_point_term_to_add_eV": {"r²SCAN+rVV10": 0.07}}, {"quantity": "desorption energy of what leaves", "definition": "The energy of the products apart less that of the path's end. It includes the surface's relaxation afterwards, and no barrier to it was searched for.", "eV": {"r²SCAN+rVV10": 0.38, "CCSD(T) on a cluster": 0.32, "HSE06-D3(BJ)": 0.33, "rev-vdW-DF2": 0.27, "RPBE": -0.18, "ωB97M-V on a cluster": 0.32}, "agreement": "The slab's 3 methods with dispersion agree on the sign, and span 0.11 eV, or 29% of r²SCAN+rVV10's value. RPBE, without dispersion, has the opposite sign to r²SCAN+rVV10.", "zero_point_term_to_add_eV": {"r²SCAN+rVV10": -0.02}}], "rate_constants": {"about": "log₁₀ of rates in s⁻¹ over one saddle at one site, by harmonic transition-state theory. Each takes its method's energies, and r²SCAN+rVV10's quantum vibrations of the atoms that the zero-point terms cover, with those under 50 cm⁻¹ raised to that. The spread is that of the methods with dispersion. It isn't the whole error, since tunnelling, other paths, anharmonic motion and the other atoms' entropy are left out. None is given where a barrier is too low for the theory, or from a molecule that the method binds by under 3kT. They haven't been checked against measurements, and aren't rates of growth or etching.", "tables": [{"of": "From the gas over the saddle. It's for a free site and an ideal gas at 1 Torr, and holds while adsorbed molecules mostly desorb again. None is given where they would mostly fill the site.", "rates": [{"celsius": 25, "log10_per_second": {"r²SCAN+rVV10": -43.9, "CCSD(T) on a cluster": -51.4, "HSE06-D3(BJ)": -51.1, "rev-vdW-DF2": -42.3, "RPBE": -54.8, "ωB97M-V on a cluster": -50.2}, "spread_in_decades": 9.1}, {"celsius": 250, "log10_per_second": {"r²SCAN+rVV10": -24.5, "CCSD(T) on a cluster": -28.8, "HSE06-D3(BJ)": -28.6, "rev-vdW-DF2": -23.6, "RPBE": -30.7, "ωB97M-V on a cluster": -28.1}, "spread_in_decades": 5.2}, {"celsius": 600, "log10_per_second": {"r²SCAN+rVV10": -13.9, "CCSD(T) on a cluster": -16.5, "HSE06-D3(BJ)": -16.4, "rev-vdW-DF2": -13.4, "RPBE": -17.7, "ωB97M-V on a cluster": -16.1}, "spread_in_decades": 3.1}]}, {"of": "From the adsorbed complex over the saddle. The molecule can desorb instead, so this doesn't rank gases by how readily they react.", "rates": [{"celsius": 25, "log10_per_second": {"r²SCAN+rVV10": -40.6, "CCSD(T) on a cluster": -46.6, "HSE06-D3(BJ)": -46.1, "rev-vdW-DF2": -37.9, "RPBE": null, "ωB97M-V on a cluster": -45.5}, "spread_in_decades": 8.7}, {"celsius": 250, "log10_per_second": {"r²SCAN+rVV10": -18.5, "CCSD(T) on a cluster": -21.9, "HSE06-D3(BJ)": -21.7, "rev-vdW-DF2": -16.9, "RPBE": null, "ωB97M-V on a cluster": -21.3}, "spread_in_decades": 5.0}, {"celsius": 600, "log10_per_second": {"r²SCAN+rVV10": -6.7, "CCSD(T) on a cluster": -8.7, "HSE06-D3(BJ)": -8.6, "rev-vdW-DF2": -5.7, "RPBE": null, "ωB97M-V on a cluster": -8.3}, "spread_in_decades": 3.0}]}, {"of": "Backwards from the path's end over the saddle. The molecule can desorb instead, so this doesn't rank gases by how readily they react.", "rates": [{"celsius": 25, "log10_per_second": {"r²SCAN+rVV10": -51.2, "CCSD(T) on a cluster": -59.0, "HSE06-D3(BJ)": -57.0, "rev-vdW-DF2": -48.6, "RPBE": null, "ωB97M-V on a cluster": -56.1}, "spread_in_decades": 10.4}, {"celsius": 250, "log10_per_second": {"r²SCAN+rVV10": -24.3, "CCSD(T) on a cluster": -28.8, "HSE06-D3(BJ)": -27.6, "rev-vdW-DF2": -22.8, "RPBE": null, "ωB97M-V on a cluster": -27.1}, "spread_in_decades": 6.0}, {"celsius": 600, "log10_per_second": {"r²SCAN+rVV10": -9.9, "CCSD(T) on a cluster": -12.6, "HSE06-D3(BJ)": -11.9, "rev-vdW-DF2": -9.0, "RPBE": null, "ωB97M-V on a cluster": -11.6}, "spread_in_decades": 3.6}]}]}, "notes": ["A separate search over sites and conformers found no product of this equation alone that lies more than 0.05 eV below this path's."], "states": {"about": "All of these are r²SCAN+rVV10's, unless a key names another method. An atom's number is its place in the cell, and a bonded neighbour is any atom within about 1.3 times the sum of the covalent radii, which at a saddle can be a mere contact. Energies count from the surface before the step, with any arriving gas far away. An imaginary wavenumber is from DFT's curvature along a direction that the optimiser's model gave, so its size is roughly a lower limit. Stiff vibrations are the harmonic ones above 1300 cm⁻¹, of the atoms around the reacting bonds alone. A slab's gap and edges are those of the whole thin slab at its k-points, surface states and underside included, so they aren't the material's own. Where a molecule has no bound empty level, its LUMO is a state of its box. The dipole is the whole cell's, and is positive where its positive end is on top. Bader's charges are from VASP's smooth valence density, in basins that critic2 found, and in tests lay up to 0.23 e from those of our DFT code (about 6% of Si's, and 10% of H's). ", "in_order": [{"state": "the surface before the step", "is": "a minimum", "lengths_Å": {"Si85–N94": 1.7}, "bonded_neighbours_Å": {"Si85": "F133 1.57, F144 1.58, F142 1.59, N94 1.70", "N94": "Si85 1.70, Si91 1.74, Si88 1.75"}, "bader_charges_e": {"Si85": 3.23, "N94": -2.3}, "gap_eV": {"r²SCAN+rVV10": 4.61, "HSE06-D3(BJ)": 4.98}, "band_edges_from_the_vacuum_eV": {"r²SCAN+rVV10": {"highest_filled": -6.37, "lowest_empty": -1.77}, "HSE06-D3(BJ)": {"highest_filled": -7.05, "lowest_empty": -2.06}}, "dipole_e_Å": -1.03}, {"state": "the arriving gas", "is": "a molecule of CH₃F", "lengths_Å": {"F150–C146": 1.39}, "stiff_vibrations_per_cm": [1467, 1481, 1483, 3018, 3108, 3110], "bonded_neighbours_Å": {"C146": "H149 1.09, H147 1.09, H148 1.09, F150 1.39", "F150": "C146 1.39"}, "bader_charges_e": {"C146": 0.56, "F150": -0.67}, "homo_lumo_gap_eV": {"r²SCAN+rVV10": 8.3, "HSE06-D3(BJ)": 9.04}}, {"state": "the adsorbed complex", "is": "a minimum off the path, the lowest that was found with the gas whole, which may lie at another site", "energy_eV": -0.45, "lengths_Å": {"F150–C146": 1.41, "F150–H124": 2.17, "F150–H127": 2.19}, "stiff_vibrations_per_cm": [1465, 1475, 1480, 3038, 3142, 3145], "bonded_neighbours_Å": {"H124": "N100 1.02", "H127": "N103 1.02", "C146": "H149 1.09, H148 1.09, H147 1.09, F150 1.41", "F150": "C146 1.41"}, "bader_charges_e": {"H124": 0.51, "H127": 0.49, "C146": 0.45, "F150": -0.67, "sum over the atoms from the gas": 0.01}, "gap_eV": {"r²SCAN+rVV10": 4.62, "HSE06-D3(BJ)": 4.99}, "dipole_e_Å": -0.67}, {"state": "the path's start", "is": "a minimum", "energy_eV": -0.3, "lengths_Å": {"Si85–F150": 3.36, "N94–C146": 4.35, "F150–C146": 1.4, "Si85–N94": 1.7}}, {"state": "the saddle", "is": "a saddle", "energy_eV": 2.67, "lengths_Å": {"Si85–F150": 1.69, "N94–C146": 2.5, "F150–C146": 2.11, "Si85–N94": 1.86}, "angles_deg": {"C146–F150–Si85": 103, "N94–Si85–F150": 89, "F150–C146–N94": 65, "Si85–N94–C146": 85}, "imaginary_wavenumber_per_cm": 407, "stiff_vibrations_per_cm": [1415, 1435, 3121, 3300, 3339], "bonded_neighbours_Å": {"Si85": "F144 1.61, F133 1.61, F142 1.66, F150 1.69, N94 1.86", "N94": "Si91 1.78, Si88 1.80, Si85 1.86", "C146": "H148 1.07, H149 1.08, H147 1.08", "F150": "Si85 1.69"}, "bader_charges_e": {"Si85": 3.26, "N94": -2.07, "C146": 0.09, "F150": -0.77}, "gap_eV": {"r²SCAN+rVV10": 1.0, "HSE06-D3(BJ)": 1.91}, "dipole_e_Å": -0.9}, {"state": "the path's end", "is": "a minimum", "energy_eV": -1.11, "lengths_Å": {"Si85–F150": 1.56, "N94–C146": 1.48, "F150–C146": 4.63, "Si85–N94": 5.87}, "stiff_vibrations_per_cm": [1454, 1491, 1508, 2990, 3037, 3139], "bonded_neighbours_Å": {"Si85": "F150 1.56, F144 1.56, F133 1.56, F142 1.56", "N94": "C146 1.48, Si91 1.71, Si88 1.72", "C146": "H147 1.09, H149 1.10, H148 1.10, N94 1.48", "F150": "Si85 1.56"}, "bader_charges_e": {"Si85": 3.29, "N94": -1.92, "C146": 0.41, "F150": -0.82}, "gap_eV": {"r²SCAN+rVV10": 4.62, "HSE06-D3(BJ)": 4.99}, "dipole_e_Å": -0.74}, {"state": "the surface after the step", "is": "a minimum", "lengths_Å": {"N94–C146": 1.48}, "stiff_vibrations_per_cm": [1454, 1492, 1507, 2983, 3032, 3140], "bonded_neighbours_Å": {"N94": "C146 1.48, Si91 1.72, Si88 1.72", "C146": "H147 1.09, H148 1.10, H149 1.10, N94 1.48"}, "bader_charges_e": {"N94": -1.92, "C146": 0.35}, "gap_eV": {"r²SCAN+rVV10": 4.59, "HSE06-D3(BJ)": 4.99}, "band_edges_from_the_vacuum_eV": {"r²SCAN+rVV10": {"highest_filled": -5.97, "lowest_empty": -1.38}, "HSE06-D3(BJ)": {"highest_filled": -6.63, "lowest_empty": -1.64}}, "dipole_e_Å": -0.69}, {"state": "the leaving gas", "is": "a molecule of SiF₄", "lengths_Å": {"Si85–F150": 1.56}, "bonded_neighbours_Å": {"Si85": "F144 1.56, F142 1.56, F133 1.56, F150 1.56", "F150": "Si85 1.56"}, "bader_charges_e": {"Si85": 3.3, "F150": -0.82}, "homo_lumo_gap_eV": {"r²SCAN+rVV10": 10.5, "HSE06-D3(BJ)": 11.51}}]}, "structures": {"about": "Positions in Å of the reacting groups and the atoms that hold them, with the vacuum along +z. The minima and saddles are r²SCAN+rVV10's. The slab is periodic in its plane, so two bonded atoms may be printed a cell apart.", "the path's start": "Si85 2.03 2.94 14.85; Si88 3.96 4.07 13.03; Si91 1.15 5.18 13.02; N94 2.28 3.93 13.49; F133 0.72 3.14 15.67; F142 2.09 1.39 14.50; F144 3.24 3.10 15.85; C146 3.41 6.73 16.62; H147 3.06 7.72 16.89; H148 4.34 6.80 16.04; H149 3.56 6.11 17.50; F150 2.43 6.13 15.82", "the saddle": "Si85 1.96 2.86 15.13; Si88 3.99 4.03 13.09; Si91 1.14 5.18 13.07; N94 2.35 4.09 13.80; F133 0.61 2.07 15.56; F142 2.37 1.55 14.19; F144 3.29 2.70 16.01; C146 2.74 5.68 15.69; H147 1.83 6.21 15.92; H148 3.35 6.02 14.87; H149 3.25 5.15 16.48; F150 1.39 4.11 16.11", "the path's end": "Si85 -0.66 -0.15 16.46; Si88 3.97 4.04 13.03; Si91 1.17 5.12 13.02; N94 2.30 3.91 13.44; F133 -1.75 -1.16 15.98; F142 0.30 0.26 15.30; F144 0.19 -0.83 17.58; C146 2.11 3.01 14.60; H147 1.15 3.19 15.07; H148 2.88 3.19 15.36; H149 2.16 1.95 14.31; F150 -1.33 1.13 17.04"}, "notes_on_the_results": {"doubts": ["The crystal's own narrow channels run straight through the slab, to its held back. Its lowest empty level lies at its back."]}, "run_times": ["search for the lowest product with the learned potential PET-MAD and D3(BJ), 4 runs (143 to 150 atoms): 277 to 757 s each on 16 vCPUs (AMD EPYC, Intel Xeon).", "relaxations with the learned potential PET-MAD and D3(BJ) (145 atoms): 640 s on 8 vCPUs (AMD EPYC).", "search for the step's paths with the learned potential PET-MAD and D3(BJ) (150 atoms): 4,060 s on 16 vCPUs (Intel Xeon).", "starts for a second search with the learned potential PET-MAD and D3(BJ) (150 atoms): 481 s on 8 vCPUs (AMD EPYC).", "searches for saddles and their ends with a learned potential, and not DFT (150 atoms): 73 s on one shared H100.", "single points on a second search's paths with the learned potential PET-MAD and D3(BJ) (150 atoms): 94 s on 4 vCPUs (AMD EPYC).", "first guesses at the step's saddles with the learned potential PET-MAD and D3(BJ) (150 atoms): 496 s on 16 vCPUs (AMD EPYC).", "relaxations with a learned potential, and not DFT (145 atoms): 28 s on one shared H100.", "checks of the proposed structures with the learned potential PET-MAD and D3(BJ) (150 atoms): 64 s on 8 vCPUs (AMD EPYC).", "single points of a molecule or a capped cluster in HSE06-D3(BJ), ωB97M-V, r²SCAN+rVV10, in a triple-zeta basis, in PySCF, 7 runs (5 to 18 atoms): 17 to 187 s each on 8 vCPUs (AMD EPYC, Intel Xeon).", "CCSD(T) of a molecule or a capped cluster in a triple-zeta basis, with MP2 in a quadruple-zeta one, in PySCF, 4 runs (13 to 18 atoms): 182 to 1,014 s each on 16 vCPUs (AMD EPYC, Intel Xeon).", "CCSD(T) of a molecule or a capped cluster in a triple-zeta basis, with MP2 in a quadruple-zeta one, in PySCF, 3 runs (5 to 13 atoms): 13 to 50 s each on 8 vCPUs (AMD EPYC, Intel Xeon)."]}